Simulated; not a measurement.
{"formula": "YAg4Ga2", "space_group": "Cmmm", "property": "optical response and colour of a metal", "method": {"name": "r²SCAN", "program": "dft", "known_error": "In our tests on 21 metals, its reflectance near 633 nm missed the measured one by 4 percentage points in the median, but by 19 to 28 in copper, TiN and AuAl₂, and in an earlier test by 38 in VN."}, "notes": ["The spectrum is that of independent particles, without local fields or spin–orbit coupling. The free electrons' damping isn't calculated, but taken as 0.1 eV. The transitions between bands are smeared by 0.1 eV, and their lifetimes, which would smooth peaks and dips, are left out.", "A reflectance is a flat surface's at normal incidence, and the colour is that of its mirror reflection in daylight. They and ε are means over polarisations. The film is free-standing and has that mean ε, and the sunlight is AM1.5G. The sphere is far smaller than the wavelength, and a value for a range is a mean over photon energy.", "r²SCAN puts the filled d bands of Ag too high, so any transitions from them begin too low, in a true metal by some tenths of an eV.", "The lowest plasmon is taken as the first energy at which ε₁ rises through zero with an ε₂ under 2, or under 5 if that zero is sharp. The strongest peak of energy loss can lie far higher. Over 8 eV ε₁ often grazes zero, so the plasmon can be many eV wide, and another zero could have counted. Its energy hasn't been tested against measurement."], "structure": {"cell": {"a": 4.18, "b": 14.866, "c": 4.262}, "sites": [["Y", "2a", 0, 0, 0], ["Ag", "4i", 0, 0.3186, 0], ["Ag", "4j", 0, 0.1835, 0.5], ["Ga", "4j", 0, 0.4196, 0.5]], "relaxed_in": "r²SCAN", "starting_structure": "a calculated one from the Alexandria database"}, "values": {"unscreened_plasma_energy_of_free_electrons_eV": 6.01, "least_unscreened_plasma_energy_over_polarisations_eV": 5.46, "polarisation_of_plasmon_and_onset": "along b", "lowest_plasmon_eV": 10.65, "interband_onset_eV": null, "reflectance_percent": {"450 nm": 50, "550 nm": 67, "633 nm": 69, "650 nm": 69}, "permittivity_at_633_nm": {"ε1": -11, "ε2": 12}, "interband_ε2": {"0.5 eV": 77, "0.75 eV": 45, "1 eV": 25, "1.25 eV": 18, "1.5 eV": 14, "2 eV": 11, "3 eV": 7.3, "5 eV": 7.4}, "plasmonic_quality_−ε1/ε2_at_633_nm": 0.89, "colour_CIELAB": {"L*": 85, "a*": -2, "b*": 14, "C*": 14}, "sunlight_absorbed_by_an_opaque_piece_percent": 30, "daylight_through_a_10_nm_film_percent": 38, "width_of_hyperbolic_range_eV": 0.0, "absorption_of_a_small_sphere_in_water_um2_per_um3": {"400 to 700 nm": 29, "700 to 1350 nm": 4.4}, "mean_interband_ε2_from_800_to_2500_nm": 32}, "ground_state": {"method": "r²SCAN", "program": "dft", "energy_above_hull_meV_per_atom": 65, "magnetic_order": "none"}, "notes_on_the_results": {"notes": ["The free electrons' plasma energy is 6.01 eV (6.1 along a, 6.4 along b and 5.5 along c). The plasmon is given for light polarised along b, where the crystal conducts best. That polarisation's ε₁ first rises through zero at 3.25 eV, but with an ε₂ of 5.4 that is too damped to count as a plasmon. The lowest zero that is sharp, or has little loss, is the plasmon at 10.65 eV.", "For light polarised along b, the ε₂ of the transitions between bands is already over 1 at 0.3 eV, the lowest energy that is looked at, so no onset is given. A clear window, in which it stays under 1 just above the plasmon, is looked for only where the plasmon lies under 5 eV.", "At 633 nm, by axis, ε is −8.7 + 14i along a, −16 + 7.3i along b and −8.0 + 16i along c. Depending on the polarisation, it reflects 63% along a, 83% along b and 62% along c, a contrast of 21 points.", "The absorption of a small sphere of it in water has no strong, clear peak between 0.5 and 5 eV, but rises to 70 μm² per μm³ by 5 eV. The sphere's plasmon needs ε₁ near −3.5 and a small ε₂.", "From 3.68 eV to 4.08 eV, ε₁ is negative for one polarisation and positive for another, and that is the widest of several such stretches. But to count as hyperbolic it has to be larger in size than ε₂ in both, and no such range is 0.05 eV wide. Within that stretch it comes nearest at 3.84 eV, where ε is 0.24 + 7.8i along a, −0.37 + 7.4i along b and −1.1 + 8.2i along c."]}, "run_times": {"this_property": ["r²SCAN single point with independent-particle optics (7 atoms, 450 k-points, 225-point k-mesh for the optics, 103 bands, k·p interpolation between the k-points): 79 s on 4 vCPUs (AMD EPYC)."]}}